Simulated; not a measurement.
{"formula": "Rb2PuI6", "space_group": "P-1", "property": "Bader charges", "method": {"name": "r²SCAN+rVV10, with Bader's analysis of the density", "program": "our DFT code", "known_error": "In our tests on over 100 crystals, our DFT code's and VASP's mean charges of an element differed by 0.01 e in the median, and by about 0.3 e at most, in perchlorates, where our DFT code's match a calculation with all the electrons."}, "notes": ["A Bader charge is not an oxidation state: in a salt it's usually smaller, and in an alloy it also counts how the atoms share the space.", "Our own script averages the atoms' charges, and gives any maximum of the density on a bond between two like atoms of a non-metal or metalloid to those atoms.", "The values leave out spin–orbit coupling.", "The remaining notes are on the crystal's structure and ground state.", "A partly filled 5f shell has several states in r²SCAN, and a calculation can end in one that is up to 0.1 eV per atom above the lowest, with another gap and another ranking of the magnetic orders. An order of the 5f electrons can distort a crystal far more here than it really does: in our tests it strained a cubic one by 3.5%.", "r²SCAN puts the filled 5f levels of plutonium too high and the empty ones too low, so the real gap may be much wider than r²SCAN's, as it was by 1.5 to 2 eV in our tests of three dioxides.", "r²SCAN+rVV10 can choose the wrong magnetic order, or give one to a crystal that really has none."], "caution": "The crystal's structure or ground state is in some doubt; see the notes after the results.", "structure": {"cell": {"a": 7.984, "b": 8.072, "c": 8.249, "alpha": 117.73, "beta": 118.81, "gamma": 90.2}, "sites": [["Rb", "2i", 0.2557, 0.7472, 0.5002], ["Pu", "1a", 0, 0, 0], ["I", "2i", 0.2007, 0.3164, 0.0064], ["I", "2i", 0.2336, 0.2498, 0.4919], ["I", "2i", 0.3176, 0.8047, 0.0104]], "relaxed_in": "r²SCAN+rVV10", "starting_structure": "a calculated one, made by putting other elements into a structure from the Materials Project or the Crystallography Open Database and relaxing it with the learned potential PET-OMat"}, "values": {"mean_charges_e": {"Rb": 0.86, "Pu": 1.82, "I": -0.59}, "mean_basin_volumes_Å3": {"Rb": 31.7, "Pu": 20.7, "I": 51.6}}, "ground_state": {"method": "r²SCAN+rVV10", "program": "our DFT code", "energy_above_hull_meV_per_atom": 13, "magnetic_order": "antiferromagnetic"}, "notes_on_the_results": {"notes": ["The remaining notes are on the crystal's structure and ground state.", "The crystal's relaxation began in space group R-3 with 9 atoms in the primitive cell, and didn't keep that symmetry.", "Another structure of this formula, one from Alexandria in space group P2_1/c, lies 6 meV per atom below the crystal.", "The ground state's moments on plutonium are the spins alone, without the orbital moments that spin–orbit coupling brings. The real moments on plutonium, and their order, may be quite different, or they may vanish.", "The ground state's band edges weren't searched for again with spin–orbit coupling, so its gap with that may be too wide."]}, "run_times": {"this_property": ["Our DFT code, r²SCAN+rVV10 single point with Bader charges (18 atoms, 64 k-points, spin-polarised): 3.5 min on 16 vCPUs (Intel Xeon)."]}}